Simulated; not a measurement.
{"reaction": "Sc(iPr-fmd)3 → Sc(iPr-fmd)2 + iPr-fmd", "what": "Loss of iPr-fmd from tris(N,N'-diisopropylformamidinato)scandium as a radical, in the gas", "ligands": {"iPr-fmd": "N,N'-diisopropylformamidinato"}, "about": "Each species is calculated as one uncharged molecule in vacuum, in its lowest form found, whatever its form in a real solid, liquid or vapour. Molecules are chosen to fill series, and some have never been made.", "series": ["Loss of iPr-fmd from M(iPr-fmd)3 as a radical, in the gas", "Loss of X from ScX3 as a radical, in the gas"], "method": {"program": "The DFT code, in Gaussian basis sets, with all electrons and scalar relativity (X2C).", "structures": "Shapes, conformers and spins were searched with the learned potential OrbMol-v2. The lowest few of each spin were then relaxed in PBE0-D3(BJ), which also gave the harmonic vibrations. That used x2c-TZVPPall on C and H, and the energies' basis on other atoms.", "energies": "Single points on those structures, each with a search for lower electronic states, in x2c-TZVPPall (quadruple zeta from K on) with added diffuse functions, and with no counterpoise correction. Open shells are unrestricted, and so is a singlet where that lowers it. Each species has the spin that is lowest in ωB97M-V, which is the main method. ωB97M(2) is a double hybrid. Its second-order term can fail badly for a partly filled d shell, above all in the first row.", "thermal_terms": "An ideal gas at 1 bar, of rigid rotors with PBE0-D3(BJ)'s unscaled harmonic vibrations. The entropy of modes under about 100 cm⁻¹ is damped by Grimme's formula. Only one conformer counts, so entropies and free energies of floppy molecules are rough. All the methods share these terms, and the spin–orbit shift.", "charges_and_bond_orders": "Intrinsic charges and spin populations come from the DFT code's own form of intrinsic atomic orbitals, and bond orders are Wiberg–Mayer indices in similar orbitals.", "spin_orbit_coupling": "Only degenerate radicals' first-order lowering is counted, from their PBE0 orbitals, or for a free atom from the DFT code's built-in PBE atom."}, "check_against_measurements": "This reaction counts as unchecked, as the check had too few cases like it. On 30 measured transition metals' bond enthalpies (nearly all to F, Cl or methyl, and none of them to Zr or Hf), ωB97M-V is off by a mean of 18 kJ/mol (4.8%), and passes the marks that were set beforehand.", "check_of_the_search": "Of 139 random reactions that were searched again, with 2.5 times the effort and other random starts, 0 of 263 species and 2 of 32 saddles came out over 4 kJ/mol lower. The largest fall in a barrier was 41 kJ/mol (13%). The reaction enthalpies moved by a mean of 0.1 kJ/mol (0.04%). That leaves out 1 whose repeat hadn't ended.", "products_less_reactants": {"enthalpy_at_298_K_kJ_per_mol": {"ωB97M-V": 480.9, "PBE0-D3(BJ)": 461.3, "r²SCAN-D4": 449.7, "ωB97M(2)": 488.7}, "agreement": "The 4 values agree on its sign. They span 39 kJ/mol, or 8% of ωB97M-V's.", "its_parts_kJ_per_mol": {"ωB97M-V electronic energy": 491.1, "spin–orbit shift": 0.0, "PBE0-D3(BJ) zero-point energy": -11.8, "heating to 298 K": 1.6}, "PBE0-D3(BJ)_entropy_at_298_K_J_per_mol_K": 261, "ωB97M-V_Gibbs_energy_at_1_bar_kJ_per_mol": {"298 K": 403, "500 K": 349, "700 K": 296}, "D3(BJ)_dispersion's_part_of_PBE0's_value_kJ_per_mol": 59.1}, "the_broken_bond_in_PBE0-D3(BJ)": {"ligand": "iPr-fmd", "binds": "by 2 of its 2 possible donor atoms", "distances_Å": {"Sc–N": [2.201, 2.201]}, "sum_of_those_bonds'_orders": 0.84, "ligand's_intrinsic_charge_e": -0.45, "ligand's_Bader_charge_e": -0.7, "electronic_energy_to_part_the_unrelaxed_fragments_kJ_per_mol": 519, "their_relaxation_afterwards_kJ_per_mol": {"the rest": -36, "the ligand": -11}}, "ceilings_on_the_rate": {"method": "A rough ceiling, as no path was searched: the equilibrium constant, times the rate at which the two products would rejoin if every collision of hard spheres 5 Å across did so, and at most kT/h. A barrier to rejoining, a change of spin or the need to line up makes the real rate lower, perhaps by powers of ten. It's the forward rate alone, in the high-pressure limit, so a small molecule at a reactor's pressure can be far slower, and a surface far faster. The rates aren't checked against measurements, and an error of 10 kJ/mol changes one 8-fold at 300 °C. The methods share their entropies, whose error can be tenfold too, and isn't in the spread.", "200 °C": {"log10_of_the_rate_per_s": {"ωB97M-V": -29.7, "PBE0-D3(BJ)": -27.6, "r²SCAN-D4": -26.3, "ωB97M(2)": -30.6}, "spread_across_methods_in_powers_of_ten": 4.3, "in_ωB97M-V": {"set_by": "the products' parting", "ΔH_kJ_per_mol": 479, "log10_of_the_prefactor_of_exp(−ΔH/RT)_per_s": 23.2}}, "300 °C": {"log10_of_the_rate_per_s": {"ωB97M-V": -20.5, "PBE0-D3(BJ)": -18.7, "r²SCAN-D4": -17.6, "ωB97M(2)": -21.2}, "spread_across_methods_in_powers_of_ten": 3.5, "in_ωB97M-V": {"set_by": "the products' parting", "ΔH_kJ_per_mol": 478, "log10_of_the_prefactor_of_exp(−ΔH/RT)_per_s": 23.1}}, "400 °C": {"log10_of_the_rate_per_s": {"ωB97M-V": -14.0, "PBE0-D3(BJ)": -12.5, "r²SCAN-D4": -11.6, "ωB97M(2)": -14.6}, "spread_across_methods_in_powers_of_ten": 3.0, "in_ωB97M-V": {"set_by": "the products' parting", "ΔH_kJ_per_mol": 477, "log10_of_the_prefactor_of_exp(−ΔH/RT)_per_s": 23.0}}}, "species": [{"species": "Sc(iPr-fmd)3", "name": "tris(N,N'-diisopropylformamidinato)scandium", "formula": "C21H45N6Sc", "spin": "singlet", "starts_relaxed": {"by the learned potential": 48, "by DFT, until clearly higher": 1}, "in_PBE0-D3(BJ)": {"bonds_to_the_centre": [{"ligand": "iPr-fmd", "count": 3, "binds": "by 2 of its 2 possible donor atoms", "distances_Å": {"Sc–N": [2.201, 2.201]}, "sum_of_those_bonds'_orders": 0.84, "ligand's_intrinsic_charge_e": -0.45}], "angles_degrees": {"N–Sc–N": [62, 100, 101, 155]}, "centre's_charge_e": {"intrinsic": 1.35, "Bader": 2.12}, "dipole_moment_D": 0.0, "highest_filled_level_eV": -5.68, "orbital_gap_eV": 5.49, "zero_point_energy_kJ_per_mol": 1704.1, "entropy_at_298_K_J_per_mol_K": 880, "strongest_harmonic_infrared_bands_[cm⁻¹,km/mol]": [[1245, 423], [1621, 449], [1641, 1281], [2974, 528], [3126, 446]], "atoms_Å": "Sc 0.000 0.000 0.000; C -2.689 1.474 2.761; C -2.799 0.092 2.135; C -3.913 0.053 1.097; N -1.546 -0.298 1.538; C -0.964 -1.417 1.905; N 0.124 -1.793 1.271; C 0.852 -2.956 1.714; C 2.214 -2.551 2.260; C 0.997 -3.962 0.583; H -3.632 1.769 3.225; H -1.907 1.496 3.521; H -2.442 2.212 1.995; H -3.047 -0.626 2.932; H -4.864 0.374 1.527; H -3.666 0.716 0.265; H -4.033 -0.955 0.699; H -1.378 -2.027 2.725; H 0.285 -3.436 2.528; H 2.778 -2.022 1.489; H 2.790 -3.425 2.574; H 2.104 -1.882 3.114; H 1.555 -3.517 -0.243; H 0.021 -4.271 0.208; H 1.537 -4.851 0.918; C -0.455 -2.772 -3.022; C -1.589 -1.904 -2.499; C -2.540 -2.718 -1.632; N -1.071 -0.782 -1.756; C -1.398 0.442 -2.101; N -0.991 1.435 -1.344; C -1.236 2.797 -1.747; C 0.078 3.496 -2.071; C -1.998 3.548 -0.667; H -0.841 -3.616 -3.597; H 0.128 -3.167 -2.188; H 0.214 -2.194 -3.662; H -2.154 -1.522 -3.363; H -2.920 -3.588 -2.172; H -2.019 -3.064 -0.737; H -3.387 -2.109 -1.314; H -1.999 0.632 -3.007; H -1.853 2.788 -2.658; H 0.734 3.471 -1.198; H -0.088 4.539 -2.351; H 0.590 2.993 -2.891; H -2.950 3.061 -0.451; H -1.412 3.575 0.254; H -2.197 4.578 -0.972; C 3.282 -1.662 -1.870; C 3.026 -0.165 -1.794; C 2.556 0.375 -3.137; N 2.059 0.135 -0.768; C 2.361 0.974 0.196; N 1.425 1.302 1.057; C 1.746 2.134 2.190; C 1.605 1.341 3.482; C 0.863 3.372 2.215; H 4.024 -1.894 -2.637; H 3.641 -2.045 -0.914; H 2.358 -2.186 -2.122; H 3.975 0.331 -1.537; H 2.438 1.459 -3.097; H 1.587 -0.059 -3.392; H 3.266 0.132 -3.931; H 3.378 1.394 0.280; H 2.793 2.461 2.101; H 2.288 0.491 3.489; H 0.587 0.956 3.571; H 1.817 1.965 4.354; H 1.111 4.012 3.064; H -0.185 3.081 2.302; H 0.981 3.952 1.298"}}, {"species": "Sc(iPr-fmd)2", "name": "bis(N,N'-diisopropylformamidinato)scandium", "formula": "C14H30N4Sc", "spin": "doublet", "⟨S²⟩_in_ωB97M-V": 0.751, "starts_relaxed": {"by the learned potential": 52, "by DFT, until clearly higher": 3}, "in_PBE0-D3(BJ)": {"bonds_to_the_centre": [{"ligand": "iPr-fmd", "count": 2, "binds": "by 2 of its 2 possible donor atoms", "distances_Å": {"Sc–N": [2.185, 2.185]}, "sum_of_those_bonds'_orders": 0.82, "ligand's_intrinsic_charge_e": -0.47}], "angles_degrees": {"N–Sc–N": [63, 117, 175]}, "centre's_charge_e": {"intrinsic": 0.94, "Bader": 1.55}, "centre's_intrinsic_spin_population": 1.01, "dipole_moment_D": 0.01, "highest_filled_level_eV": -3.36, "orbital_gap_eV": 2.97, "zero_point_energy_kJ_per_mol": 1132.3, "entropy_at_298_K_J_per_mol_K": 700, "strongest_harmonic_infrared_bands_[cm⁻¹,km/mol]": [[1245, 254], [1381, 295], [1620, 1331], [2977, 360], [3121, 295]], "atoms_Å": "Sc 0.000 0.000 0.000; C -2.609 0.485 3.098; C -1.775 1.636 2.558; C -2.638 2.614 1.773; N -0.707 1.129 1.731; C 0.539 1.471 1.984; N 1.502 1.045 1.194; C 2.876 1.367 1.497; C 3.635 0.116 1.917; C 3.534 2.026 0.295; H -3.417 0.849 3.736; H -1.991 -0.205 3.676; H -3.054 -0.075 2.272; H -1.338 2.175 3.413; H -3.453 3.002 2.387; H -2.042 3.454 1.413; H -3.071 2.115 0.902; H 0.774 2.110 2.852; H 2.898 2.080 2.335; H 3.613 -0.623 1.113; H 3.179 -0.336 2.799; H 4.678 0.346 2.144; H 4.573 2.286 0.508; H 2.999 2.932 0.008; H 3.523 1.344 -0.559; C 2.920 -1.840 -2.180; C 1.684 -1.237 -2.830; C 2.030 0.044 -3.576; N 0.674 -0.981 -1.832; C -0.537 -1.475 -1.982; N -1.468 -1.194 -1.094; C -2.781 -1.778 -1.219; C -3.840 -0.686 -1.207; C -3.023 -2.786 -0.104; H 2.672 -2.768 -1.662; H 3.693 -2.050 -2.922; H 3.334 -1.145 -1.446; H 1.289 -1.962 -3.558; H 1.148 0.457 -4.068; H 2.405 0.795 -2.877; H 2.798 -0.135 -4.332; H -0.771 -2.119 -2.847; H -2.844 -2.308 -2.181; H -3.675 0.024 -2.017; H -4.842 -1.109 -1.311; H -3.800 -0.136 -0.263; H -2.946 -2.294 0.869; H -4.017 -3.232 -0.185; H -2.280 -3.584 -0.135"}}, {"species": "iPr-fmd", "name": "the neutral radical of the N,N'-diisopropylformamidinato ligand", "formula": "C7H15N2", "smiles": "CC(C)[N]C=NC(C)C", "spin": "doublet", "⟨S²⟩_in_ωB97M-V": 0.785}], "run_times": ["search over shapes, conformers and spins, with the learned potential OrbMol-v2, 3 runs (24 to 73 atoms): 85 to 698 s each on 4 vCPUs (AMD EPYC, Intel Xeon).", "PBE0-D3(BJ) relaxations and vibrations, in the DFT code (73 atoms): 85 s on one H200.", "single points in four functionals, with PBE0's charges and bond orders, in the DFT code (73 atoms): 55 s on one H200.", "PBE0-D3(BJ) relaxations and vibrations, in the DFT code (49 atoms): 1,458 s on 32 vCPUs (AMD EPYC).", "single points in four functionals, with PBE0's charges and bond orders, in the DFT code (49 atoms): 1,964 s on 32 vCPUs (Intel Xeon).", "PBE0-D3(BJ) relaxations and vibrations, in the DFT code (24 atoms): 159 s on 8 vCPUs (AMD EPYC).", "single points in four functionals, with PBE0's charges and bond orders, in the DFT code (24 atoms): 88 s on 8 vCPUs (AMD EPYC).", "PBE0-D3(BJ) single points of the two unrelaxed fragments, in the DFT code (49 atoms): 103 s on 32 vCPUs (Intel Xeon)."]}